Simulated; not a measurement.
{"step": "Hf(HI)(NH)* → Hf(NH)* + HI*", "face": "HfN(100)", "about": "Part of a network of reactions for the thermal atomic layer deposition of HfN on itself. The slab was cut from the crystal at rev-vdW-DF2's lattice (a = 4.529 Å), and is 6.9 Å thick, with its lowest 50% of atoms held and Hf and N outermost. In rev-vdW-DF2 it had the lowest surface energy of 6 endings with the film's own formula, of 6 low-index faces that aren't polar, each in its smallest cell. In rev-vdW-DF2's tests of this slab with Cl, CO and an adatom, a finer k-mesh than the energies' moved an energy of adsorption by up to 0.02 eV (1.1%), a wider cell (where the site was the same) by 0.01 eV (0.6%), and more held layers by 0.07 eV (3.0%), where the percentages are of those energies' mean size. Its low work function can bring the program's warning of density in the vacuum, but 7.5 Å more vacuum moved the energies of NH₃, NH₂ and Br by at most 0.001 eV (0.1% of their binding). Vibrations are taken on a rigid slab, so by the reduced mass the stretch of a bond to one of its N, other than H's, can be a quarter or more too low.", "method": "Plane-wave PAW DFT in our DFT code. rev-vdW-DF2 made the structures and vibrations, from starts that learned potentials proposed, and r²SCAN+rVV10, optB88-vdW and RPBE are single points on those structures. optB88-vdW is close kin to rev-vdW-DF2, so their agreement shows little, and RPBE has no dispersion, so it binds large fragments too weakly. A star marks what is adsorbed. Each fragment is alone in its cell on a clean face, where a film that grows is crowded and rough. Energies are electronic, with no zero-point energy unless they say so. The slab is Hf40N40, with its lowest 40 atoms held, in a cell of 1.03 nm² by 25 Å, with a dipole correction. Its k-mesh is 2×2 shifted for structures and 3×3 for energies, which are extrapolated from a Gaussian smearing of 0.2 eV. Each energy had a search for lower electronic states. rev-vdW-DF2's also tested for a magnet, and the other methods have spin only where it found one. Wavenumbers are with the slab held still, so by the reduced mass the stretch of a bond to one of its atoms is too low, by up to about half where that atom is much the lighter. Reactants and products are each at their lowest found, and apart, from runs that aren't among those timed here. Atoms count as bonded within 1.22 times the sum of their covalent radii plus 0.1 Å, and hollows of different stacking aren't told apart.", "search": "The learned potential PET-MAD began 18 scans and 40 guesses with the bonds half made, and refined the lowest, which it also tried at 24 other places. Another learned potential climbed from 32 copies of the lowest tops. DFT tried 3 of the lowest paths, and a lower one may exist. Moves between sites and conformers are taken to be faster than the step. One calculator jumped between all these structures, which is the likely cause of any warning on its trajectory's energy.", "known_errors": ["Against 15 barriers of small molecules on Ru, Rh, Ir and NiAl, derived from measurements (three are those of functionals that match molecular beams, one of them RPBE), the mean absolute error was 0.41 eV (46% of the mean size) in rev-vdW-DF2, 0.50 (55%) in r²SCAN+rVV10, 0.35 (39%) in optB88-vdW and 0.16 (18%) in RPBE. On average rev-vdW-DF2 put the 7 from the gas 0.56 eV (77%) too low, the 5 splittings on the surface 0.29 eV (31%) too low and the 3 recombinations 0.28 eV (22%) too high. In rev-vdW-DF2, 29 differences between them of over 0.2 eV (0.87 on average) were 58% off, and 86% had the right sign. So rev-vdW-DF2 missed our pass mark (0.2 eV and 25%, with differences under 50% off and 85% right in sign). RPBE met it. Trends between faces are barely tested. No measured case had a halogen, a precursor or a large ligand, or was on Mo or a silicide.", "In all 26 whole reactions that were checked against tabulated enthalpies (of metal halides, carbonyls and RuO₄), all four methods put the way from the gaseous precursor to the film too far uphill, by a mean 1.6 to 1.9 eV a molecule (47% to 57% of the mean size). Their spread doesn't show this error, and how it's shared among the steps is unknown.", "A random 162 steps were searched again on PET-MAD alone, about three times as hard and from another seed. In rev-vdW-DF2 its top was over 0.1 eV lower (about 14% of a typical barrier) in 24, and that much higher in 11. Only 10 of the lower ones were converged saddles that lead to the products, and those were at most 0.5 eV lower.", "As a test of the program alone, VASP made r²SCAN+rVV10 single points on the same structures for 1099 steps of smaller fragments without spin. Its barriers differed from our DFT code's by a mean 0.004 eV (0.6% of their mean size), and by at most 0.03."], "outcome": "The top is a saddle that was converged on DFT's forces, with a negative curvature along its mode. DFT relaxations from its two sides gave the structures before and after it. Those could stop at 0.05 eV/Å, so either may be a shelf and no true minimum.", "top_above_the_reactants_eV": {"rev-vdW-DF2": 0.37, "r²SCAN+rVV10": 0.59, "optB88-vdW": 0.38, "RPBE": 0.46, "range": "0.22 eV, 49% of their mean size (0.22 eV without RPBE)"}, "rates": {"about": "By transition-state theory, at kT/h over the highest in free energy of the top and the two sides, with no tunnelling, diffusion or count of equivalent paths. Where two fragments meet, a constant is per site, and is to be multiplied by both coverages. The adsorbate's atoms vibrate harmonically on a rigid slab, with imaginary modes and those under 50 cm⁻¹ raised to that, which understates the entropy of what is loosely bound.", "°C": [200, 300, 400], "forward": {"rev-vdW-DF2_zero_point_change_to_the_top_eV": 0.01, "rev-vdW-DF2_prefactor_over_the_top_at_300_°C_per_s": "3.3e+12", "log10_rate_constant_per_s": {"rev-vdW-DF2": [8.5, 9.2, 9.7], "r²SCAN+rVV10": [6.1, 7.3, 8.0], "optB88-vdW": [8.3, 9.1, 9.6], "RPBE": [7.5, 8.4, 9.0], "range": [2.4, 1.9, 1.7], "range_without_RPBE": [2.4, 1.9, 1.7]}}}, "in_rev-vdW-DF2": {"apart": {"Hf(HI)(NH)*": "Hf to 4 Hf and 1 N; I to 1 Hf; N to 1 Hf", "Hf(NH)*": "Hf to 4 Hf and 1 N; N to 1 Hf"}, "along_the_path": {"before": {"eV_against_the_top_on_the_structures_mesh": -0.17, "parting_Hf1–I2_Å": 2.85, "bonded": "Hf to 4 Hf and 1 N; N to 1 Hf"}, "top": {"eV_against_the_top_on_the_structures_mesh": 0.0, "parting_Hf1–I2_Å": 3.48, "bonded": "Hf to 4 Hf and 1 N; I to 2 Hf; N to 1 Hf"}, "after": {"eV_against_the_top_on_the_structures_mesh": -2.69, "parting_Hf1–I2_Å": 5.03, "bonded": "Hf to 4 Hf and 1 N; I to 1 Hf; H to 1 Hf; N to 1 Hf"}}, "at_the_top": {"bonds_to_the_slab_Å": {"Hf1–N(s)": [2.1], "Hf1–Hf(s)": [3.06, 3.09, 3.19, 3.3], "I2–Hf(s)": [3.46, 3.52], "N4–Hf(s)": [2.12]}, "own_bonds_Å": {"Hf1–I2": 3.48, "I2–H3": 1.8, "Hf1–N4": 1.97, "N4–H5": 1.02}, "bader_charge_e": -0.47, "bader_charges_e": {"Hf1": 1.04, "I2": -0.23, "H3": -0.17, "N4": -1.46, "H5": 0.36}, "work_function_eV": {"clean": 2.87, "with_it": 3.28}, "d_band_centre_of_the_bonded_atoms_when_clean_eV": 1.44, "largest_move_of_a_slab_atom_Å": 0.23, "wavenumbers_cm-1": "37i 29 49 61 85 150 155 248 283 322 430 534 628 1246 3416", "structure_Å": "Hf1 0.00 0.00 2.11; I2 -3.36 0.07 3.02; H3 -4.72 -0.43 4.09; N4 1.02 1.68 2.17; H5 1.33 2.23 2.98; Hf(s) 1.21 1.99 0.09; Hf(s) 2.23 -1.14 -0.04; Hf(s) -1.92 0.97 -0.06; Hf(s) -0.85 -2.16 -0.08; N(s) 0.16 -0.06 0.01; Hf(s) -4.87 -0.08 -0.10"}}, "notes": ["HI* has no energy, as it relaxed to H* + I*.", "Past the top further bonds part, to give HfH(NH)* + I*, so the path doesn't end at the equation's products, and any backward rate follows only from detailed balance."], "doubts": ["Some of these results are doubtful; see the notes after them."], "notes_on_the_results": {"doubts": ["No minimum was found for HI on this face, so the barrier leaves out the products. With HI as a gas they lie 0.99 eV above the reactants in rev-vdW-DF2, and 0.62 eV above this top, so freeing it takes at least that much more."]}, "run_times": ["a search for a fragment's poses with the learned potential PET-MAD (85 atoms): 749 s on 16 vCPUs (Intel Xeon).", "a search for a step's saddles with the learned potential PET-MAD (85 atoms): 989 s on 16 vCPUs (Intel Xeon).", "rev-vdW-DF2 search for a saddle and its ends in our DFT code, with the learned potential PET-MAD choosing the steps, 2 runs (85 atoms): 1,000 to 6,765 s each on 16 vCPUs (AMD EPYC, Intel Xeon).", "rev-vdW-DF2 relaxation of a slab in our DFT code (80 atoms): 41 s on 16 vCPUs (AMD EPYC).", "rev-vdW-DF2 single point on a slab in our DFT code, with a search for lower electronic states, 3 runs (80 to 85 atoms): 50 to 675 s each on 16 vCPUs (AMD EPYC, Intel Xeon).", "r²SCAN+rVV10 single point on a slab in our DFT code, with a search for lower electronic states, 2 runs (80 to 85 atoms): 185 to 301 s each on 16 vCPUs (AMD EPYC, Intel Xeon).", "optB88-vdW single point on a slab in our DFT code, with a search for lower electronic states, 2 runs (80 to 85 atoms): 68 to 299 s each on 16 vCPUs (AMD EPYC, Intel Xeon).", "RPBE single point on a slab in our DFT code, with a search for lower electronic states, 2 runs (80 to 85 atoms): 60 to 126 s each on 16 vCPUs (AMD EPYC, Intel Xeon).", "searches for saddles and their ends with a learned potential, and not DFT (85 atoms): 10 s on one shared H100.", "rev-vdW-DF2 force constants of an adsorbate by finite differences in our DFT code (85 atoms): 762 s on 16 vCPUs (AMD EPYC)."]}